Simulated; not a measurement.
{"formula": "Np(IO3)4", "space_group": "P4_2/n", "property": "orbital make-up of the electronic states", "method": {"name": "r²SCAN+rVV10, with Löwdin's projections of the states", "program": "our DFT code", "known_error": "In our tests on 61 crystals, our DFT code and VASP agreed within 0.05 eV on a centre and 1 point on a share nine times in ten, but another choice of orbitals often changes a share by 10 to 60% of itself, and typically moves a centre by 0.1 eV, or by 0.3 for an early metal's d and 0.7 for a metal's p."}, "notes": ["Our DFT code projects the states on free atoms' orbitals, made orthogonal by Löwdin's method, and our own script averages over energy, so counts and shares are approximate.", "A shell's centre is the mean energy of the middle 80% of its filled states, over all its element's atoms, and its marks are the means around their 10% and 90% points. Its count includes its share of the bonds, so a formally empty shell has one too.", "What a shell has below the lowest energy that is counted, as in the 2s bands of N, O and F, is left out, so its count can be short.", "Energies are from the valence-band top, and states are counted down to −12 eV. A shell may have gaps between its marks, so its centre is a mean and needn't be a level. Weight in a distant band can pull a mark far out, and the centre too.", "In reality the 5f states of Np are much changed by spin–orbit coupling and by correlation, which are left out, so their figures are only a rough guide.", "The shares of the highest filled and the lowest empty state are means over any states that are degenerate with them. Those within 0.3 eV can differ, since a flatter band nearby can outweigh that state.", "The rest of the states lies in shells that aren't named, such as most elements' outer s, or in no orbital, as between the atoms. Most metals' empty p shells aren't projected on, so their neighbours' counts and shares take in part of that weight.", "The d shell of Np is wide enough to take in part of the neighbours' states, so its weight in the filled states can be too high.", "These states are calculated without spin–orbit coupling, which would split I 5p.", "The remaining notes are on the crystal's structure and ground state.", "A partly filled 5f shell has several states in r²SCAN, and a calculation can end in one that is up to 0.1 eV per atom above the lowest, with another gap and another ranking of the magnetic orders.", "The ground state's moments on neptunium are the spins alone, without the orbital moments that spin–orbit coupling brings. The real moments on neptunium, and their order, may be quite different, or they may vanish.", "r²SCAN puts the filled 5f levels of neptunium too high and the empty ones too low, so the real gap may be much wider than r²SCAN's, as it was by 1.5 to 2 eV in our tests of three dioxides.", "With spin–orbit coupling a gap in r²SCAN+rVV10 is usually too narrow, so it needn't be nearer the real one than the gap without.", "r²SCAN+rVV10 can choose the wrong magnetic order, or give one to a crystal that really has none."], "caution": "The crystal's structure or ground state is in some doubt; see the notes after the results.", "values": {"filled_shells": {"Np 6d": {"electrons_per_atom": 1.3, "centre_eV": -4.81, "lower_mark_eV": -7.0, "upper_mark_eV": -2.4}, "Np 5f": {"electrons_per_atom": 3.7, "centre_eV": -0.6, "lower_mark_eV": -3.4, "upper_mark_eV": 0.0}, "I 5p": {"electrons_per_atom": 2.2, "centre_eV": -5.99, "lower_mark_eV": -7.5, "upper_mark_eV": -3.1}, "O 2p": {"electrons_per_atom": 4.8, "centre_eV": -3.26, "lower_mark_eV": -6.5, "upper_mark_eV": -1.6}}, "shares_within_0.3_eV_of_the_valence_band_top_percent": {"Np 5f": 86, "O 2p": 10, "I 5p": 2, "the rest": 1}, "shares_within_0.3_eV_of_the_conduction_band_bottom_percent": {"Np 5f": 90, "O 2p": 6, "I 5p": 2, "the rest": 2}, "shares_of_the_highest_filled_state_percent": {"Np 5f": 83, "O 2p": 14, "I 5p": 1, "the rest": 2}, "shares_of_the_lowest_empty_state_percent": {"Np 5f": 92, "O 2p": 5, "I 5p": 2, "the rest": 2}, "other_spins_edge_below_the_valence_band_top_eV": 1.26, "other_spins_edge_above_the_conduction_band_bottom_eV": 0.89, "top_and_bottom_have_opposite_spins": false}, "structure": {"origin_choice": 2, "cell": {"a": 9.771, "c": 5.297}, "sites": [["Np", "2a", 0.25, 0.25, 0.25], ["I", "8g", 0.0289, 0.7488, 0.22], ["O", "8g", 0.0565, 0.3352, 0.0436], ["O", "8g", 0.0922, 0.326, 0.5514], ["O", "8g", 0.1259, 0.8356, 0.7545]], "relaxed_in": "r²SCAN+rVV10", "starting_structure": "a measured one from the Crystallography Open Database"}, "ground_state": {"method": "r²SCAN+rVV10", "program": "our DFT code", "energy_above_hull_meV_per_atom": 6, "magnetic_order": "ferromagnetic", "kind_of_order_is_decided_in_this_method": false}, "notes_on_the_results": {"notes": ["The remaining notes are on the crystal's structure and ground state.", "The magnetic order is undecided, since the lowest states are too close to rank with confidence.", "The ground state's band edges weren't searched for again with spin–orbit coupling, so its gap with that may be too wide."]}, "run_times": {"this_property": ["Our DFT code, r²SCAN+rVV10 single point with density of states (34 atoms, 45 k-points, 396-point k-mesh for the density of states, spin-polarised): 2.0 min on 16 vCPUs (AMD EPYC)."]}}